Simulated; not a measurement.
{"stack_from_the_bottom_up": "Cu(111) | about 7.5 S atoms per nm² | Cu(111)", "subject": "The electrical resistance and the adhesion of a join that holds foreign atoms, such as an etch, a precursor or the air leaves, as at the floor of a via in a chip's wiring.", "series": ["Conductors on both sides of about 7.5 S atoms per nm² (what changes is the conductor)", "S between two crystals of Cu(111) (what changes is its amount)", "About 7.5 foreign atoms per nm² between two crystals of Cu(111) (what changes is their element)"], "method": {"structure": "Plane-wave PAW r²SCAN in our DFT code, at 0 K, with a smooth cutoff centred on 450 eV and no spin–orbit coupling. The slab has 130 atoms and 66 Å², with vacuum beyond it and a dipole correction. Its crystals share one plane lattice, at which each bulk was relaxed along the normal. Each lead's outer planes keep that bulk's spacing, and the upper ones move as one block. The rest was relaxed with 12 k-points in the plane and 0.2 eV of Gaussian smearing, without spin.", "search": "The learned potentials PET-MAD-XS and PET-MAD proposed forms, in 2,925 relaxations and short anneals. Those varied each crystal's translation and twin, the foreign atoms' places, and the number of each lead's atoms at its face (by whole formula units), which come from or go to its bulk. The first, independent searches ended 0.08, 0.10, 0.12 and 0.15 J/m² over PET-MAD's lowest, and others went on from their forms, so a lower one may well exist. r²SCAN relaxed 13 forms, and the lowest that kept both leads' crystals whole is given. The faces, their orientation and the repeat were chosen, and the foreign atoms were kept at the join and from forming a gas's molecules, so their loss wasn't tried.", "resistance": "Landauer transmission at zero bias between two semi-infinite perfect crystals, from plane-wave PAW DFT in our DFT code, in r²SCAN, PBEsol and LAK (the meta-GGA of Lebeda, Aschebrock and Kümmel), all on one structure. The junction's potential comes from a slab of 250 atoms, with about 15 Å or more of each crystal, k-points that span 38 Å or more, a Gaussian smearing of 0.1 eV and no search for lower electronic states. Each crystal's potential comes from a bulk run of its own. The plane waves fade out smoothly around 450 eV in r²SCAN, 360 eV in PBEsol and 570 eV in LAK. The conductance per area, G, is averaged over the electrons' energies at 300 K, with the atoms at rest, and is summed over 74 inequivalent k-points in r²SCAN, on a fixed mesh of 12×12. With G₁ and G₂ the perfect crystals' ballistic conductances, the specific resistance is 1/G − (1/G₁ + 1/G₂)/2, a formula that takes the arriving electrons' directions to be randomised. 1 fΩ m² is 10⁻¹⁵ Ω m².", "adhesion": "The work of separation is the least that was found for a cut at the join, with the foreign atoms free to take any place on either face, so a fast crack may need more. The leads' atoms only relax after each such move, though that can rebuild a face. None comes from or goes to the bulk on parting, so the faces keep any vacancies of the join. The potentials relaxed 1,361 partings, and r²SCAN their best 6. Those came from two independent searches, whose works differed by 0.04 J/m² (3.5%). They tried other places for the foreign atoms only in cuts that ran among them or within about a plane of the nearest, though then from any depth, and only relaxed the other cuts. Each half keeps the stack's plane lattice, and was shaken and relaxed by r²SCAN, with no other search for reconstructions. The energies are single points with 28 k-points and 0.15 eV of smearing, extrapolated to none, each with a search for lower electronic states, which tries other magnetic orders in r²SCAN only. PBEsol and RPBE use r²SCAN's structures, scaled evenly to their own mean volume of the two leads."}, "checks_and_errors": {"resistance": "This method missed its lab check. On sharp joins of 27 pairs of elemental metals, the main method differed from the resistances measured in cold, mostly sputtered multilayers by a factor of 1.8 on average, with 16 too high, and several off by over threefold. A magnet counted by a quarter of the sum of its two spins' resistances. Without the 4 pairs that mix most in those samples the mean factor was 1.6. Where two pairs' measurements differ by over 75%, it ordered them rightly 83% of the time. Through a layer of h-BN it was many orders of magnitude under the one measurement, whose transferred sheet may not have been in clean contact. We found no usable measurement for a conducting liner, a residue or a compound's join. As a second code, SIESTA with TBtrans repeated 88 of our smaller junctions in PBEsol, on the same structures and by the same formula. Of those, 53 had a liner or residue, and 81 were drawn at random. It gave no result on 2 more. It hadn't finished 2 more. Our DFT code's whole resistance differed from SIESTA's by a median 1.9%, and by at most 17%.", "adhesion": "Works of adhesion missed our lab check, on 12 similar pairs, nearly all with Cu. Clean cells at 0 K differed from the measurements, most of which were made hot, by 99% of their size on average (10 too high).", "our_tests_of_these_stacks": "In 12 stacks, longer leads with refined k-points moved the resistance by under 4%, but by 9% through graphene. In eight, denser k-points moved the work by under 1%. The structure is far less sure. Nearly tied forms have differed twofold in resistance. In ten such joins a repeat of 1.6 to 2 times the area, with nearly the same amount, changed the resistance by a median 11% and by up to 33%. It changed the work by a median 11% and by up to 43%, except that the weakest join's doubled. Those changes include any misses of the searches. In 12 drawn at random, a search of twice the effort from another seed ended over 0.01 J/m² lower twice and higher twice, by up to 0.09 J/m² (about 4% of a typical work). ", "limits": "A join with foreign atoms is in the lowest form that was found with the conductors' faces free to rearrange, and not as a process would leave it. Leads of one conductor are aligned or twinned, so their clean join has no ordinary grain boundary and little or no resistance, whereas two conductors' has its own. The repeat is too small for wide islands. Semilocal functionals can make an oxide or a halide conduct too well."}, "layers_in_r²SCAN": {"lower Cu": {"crystal": "fcc", "surface_cells": 12, "principal_strains_in_the_plane_percent": [0.0, 0.0], "strain_along_the_normal_percent": 0.0}, "S": {"atoms": {"S": 5}, "atoms_per_nm2": 7.5, "range_of_their_heights_A": 4.13}, "upper Cu": {"crystal": "fcc", "surface_cells": 12, "principal_strains_in_the_plane_percent": [0.0, 0.0], "strain_along_the_normal_percent": 0.0, "least_angle_between_its_closest_rows_and_those_of_the_crystal_below_deg": 0, "orientation": "the lower lead's, turned by 180° about the normal"}, "the_conductor's_atoms_at_the_join_beyond_two_perfect_faces": 5}, "resistance": {"by_method": {"r²SCAN": {"specific_resistance_fOhm_m2": 0.894, "conductance_per_fOhm_m2": 0.5585, "perfect_crystal's_ballistic_conductance_per_fOhm_m2": 1.12, "percent_of_channels_reflected": 49.9, "change_in_the_resistance_on_every_other_k_point_percent": -0.1}, "PBEsol": {"specific_resistance_fOhm_m2": 0.839, "conductance_per_fOhm_m2": 0.5762, "perfect_crystal's_ballistic_conductance_per_fOhm_m2": 1.11, "percent_of_channels_reflected": 48.3, "change_in_the_resistance_on_every_other_k_point_percent": 0.0}, "LAK": {"specific_resistance_fOhm_m2": 0.945, "conductance_per_fOhm_m2": 0.5436, "perfect_crystal's_ballistic_conductance_per_fOhm_m2": 1.12, "percent_of_channels_reflected": 51.4, "change_in_the_resistance_on_every_other_k_point_percent": -0.1}}, "range_across_methods_as_percent_of_their_mean": 11.9, "what_it_adds_to_a_via_of_10_by_10_nm_in_r²SCAN_ohm": 8.94}, "adhesion": {"the weakest cut": {"work_of_separation_J_m2": {"r²SCAN": 1.08, "PBEsol": 1.36, "RPBE": 0.44}, "S_atoms_on_each_half": {"lower": 1, "upper": 4}, "outer_layers_of_each_relaxed_half_ending_at_its_face": {"lower": "12 Cu / 12 Cu / 1 S", "upper": "12 Cu / 5 Cu + 3 S / 1 S"}, "work_functions_of_the_parted_faces_in_r²SCAN_eV": {"lower half": 5.18, "upper half": 4.88}}}, "other_low_forms": [{"r²SCAN_energy_over_the_given_form_J_m2": 0.006, "r²SCAN_specific_resistance_fOhm_m2": 0.907}, {"r²SCAN_energy_over_the_given_form_J_m2": 0.029, "r²SCAN_specific_resistance_fOhm_m2": 0.85}], "bonds_and_charges_in_r²SCAN": {"S": {"its_atoms": {"S": {"atoms": 5, "mean_bader_charge_e": -0.77}}, "their_neighbours": {"S-S": {"shortest_A": 3.28}, "S-Cu": {"shortest_A": 2.29, "within_2.84_A": {"for_each_atom": 8.6, "mean_A": 2.52}}}, "the_leads'_atoms_within_its_range_of_heights": {"Cu": {"atoms": 7, "mean_bader_charge_e": 0.17}}, "the_leads'_atoms_that_it_touches_beyond_that_range": {"Cu": {"atoms": 24, "mean_bader_charge_e": 0.11}}}, "the leads' deeper relaxed planes": {"lower Cu": {"Cu": {"atoms": 21, "mean_bader_charge_e": 0.0}}, "upper Cu": {"Cu": {"atoms": 21, "mean_bader_charge_e": 0.0}}}, "net_bader_charge_e_per_nm2": {"S": -5.8}}, "notes": ["From the bottom up, the repeat's layers of atoms around the S are 12 Cu / 12 Cu / 11 Cu + 1 S / 7 Cu + 3 S / 11 Cu + 1 S / 12 Cu / 12 Cu, with 2.1, 2.1, 2.1, 2.1, 2.1 and 2.1 Å between their mean heights. The plane there that the fewest bonds between the leads' atoms cross has 55% as many as in the lower crystal, counting a bond as fading from 2.6 to 2.91 Å.", "On parting, 6 Cu of the leads moved by over 1 Å (up to 2.5), and the work includes whatever that rebuilding gains."], "structure": {"about": "The relaxed slab. Its first 24 atoms and its next 24 are perfect crystal, which the lower and the upper lead continue.", "cell_A": [[8.7585, 0.0, 0.0], [-4.3793, 7.5851, 0.0], [0.0, 0.0, 34.0]], "atoms_A": [["Cu", -2.92, 5.057, 8.564], ["Cu", 1.46, 0.0, 8.564], ["Cu", 1.46, 2.528, 8.564], ["Cu", 1.46, 5.057, 8.564], ["Cu", 5.839, 0.0, 8.564], ["Cu", 5.839, 2.528, 8.564], ["Cu", -0.73, 3.793, 8.564], ["Cu", -0.73, 6.321, 8.564], ["Cu", 3.649, 1.264, 8.564], ["Cu", 3.649, 3.793, 8.564], ["Cu", 3.649, 6.321, 8.564], ["Cu", -0.73, 1.264, 8.564], ["Cu", -3.649, 6.321, 6.5], ["Cu", 0.73, 1.264, 6.5], ["Cu", 0.73, 3.793, 6.5], ["Cu", 0.73, 6.321, 6.5], ["Cu", 5.109, 1.264, 6.5], ["Cu", 5.109, 3.793, 6.5], ["Cu", -1.46, 5.057, 6.5], ["Cu", 2.92, 0.0, 6.5], ["Cu", 2.92, 2.528, 6.5], ["Cu", 2.92, 5.057, 6.5], ["Cu", 7.299, 0.0, 6.5], ["Cu", -1.46, 2.528, 6.5], ["Cu", 5.014, 6.141, 25.145], ["Cu", 5.014, 3.613, 25.145], ["Cu", 5.014, 1.084, 25.145], ["Cu", 0.634, 6.141, 25.145], ["Cu", 0.634, 3.613, 25.145], ["Cu", 0.634, 1.084, 25.145], ["Cu", 2.824, 7.405, 25.145], ["Cu", 2.824, 4.877, 25.145], ["Cu", 2.824, 2.348, 25.145], ["Cu", -1.555, 7.405, 25.145], ["Cu", -1.555, 4.877, 25.145], ["Cu", 7.203, 2.348, 25.145], ["Cu", 4.284, 7.405, 27.209], ["Cu", 4.284, 4.877, 27.209], ["Cu", 4.284, 2.348, 27.209], ["Cu", -0.096, 7.405, 27.209], ["Cu", -0.096, 4.877, 27.209], ["Cu", -0.096, 2.348, 27.209], ["Cu", 6.473, 1.084, 27.209], ["Cu", 2.094, 6.141, 27.209], ["Cu", 2.094, 3.613, 27.209], ["Cu", 2.094, 1.084, 27.209], ["Cu", -2.285, 6.141, 27.209], ["Cu", 6.473, 3.613, 27.209], ["Cu", -0.718, 1.275, 14.761], ["Cu", -0.704, 3.782, 14.76], ["Cu", -0.696, 6.357, 14.761], ["Cu", 3.683, 1.304, 14.761], ["Cu", 3.669, 3.846, 14.772], ["Cu", -0.018, 4.962, 16.853], ["Cu", 1.501, 0.051, 14.743], ["Cu", 1.464, 2.53, 14.775], ["Cu", 1.444, 5.016, 14.765], ["Cu", 5.851, 0.001, 14.725], ["Cu", 5.883, 2.538, 14.72], ["Cu", -2.843, 5.079, 14.757], ["Cu", -1.434, 2.517, 12.681], ["Cu", -1.447, 5.059, 12.701], ["Cu", 2.93, 0.007, 12.71], ["Cu", 2.945, 2.544, 12.699], ["Cu", 2.921, 5.037, 12.658], ["Cu", 7.314, -0.001, 12.679], ["Cu", 0.756, 1.287, 12.677], ["Cu", 0.74, 3.792, 12.676], ["Cu", 0.72, 6.316, 12.66], ["Cu", 5.12, 1.26, 12.682], ["Cu", 5.138, 3.79, 12.686], ["Cu", -3.635, 6.324, 12.699], ["Cu", -2.178, 3.791, 10.625], ["Cu", -2.183, 6.324, 10.635], ["Cu", 2.206, 1.267, 10.626], ["Cu", 2.198, 3.79, 10.617], ["Cu", 2.196, 6.32, 10.617], ["Cu", 6.577, 1.26, 10.622], ["Cu", 0.008, 2.53, 10.616], ["Cu", 0.0, 5.055, 10.617], ["Cu", 4.378, 0.002, 10.616], ["Cu", 4.391, 2.529, 10.621], ["Cu", 4.391, 5.059, 10.624], ["Cu", 0.01, 0.0, 10.628], ["Cu", -0.047, 2.464, 16.85], ["Cu", 2.871, 7.478, 18.926], ["Cu", 2.823, 2.326, 18.978], ["Cu", -1.564, 7.39, 18.948], ["Cu", -1.531, 4.864, 18.987], ["Cu", 5.054, 3.558, 18.96], ["Cu", 5.01, 1.063, 18.952], ["Cu", 0.647, 6.149, 18.984], ["Cu", 0.64, 3.629, 18.952], ["Cu", 0.657, 1.12, 18.935], ["Cu", 5.003, 6.134, 18.938], ["Cu", 6.472, 3.607, 21.024], ["Cu", 6.49, 1.086, 21.013], ["Cu", 2.11, 6.151, 21.034], ["Cu", 2.107, 3.607, 21.037], ["Cu", 2.11, 1.089, 21.009], ["Cu", -2.284, 6.145, 21.021], ["Cu", 4.307, 4.859, 21.015], ["Cu", 4.3, 2.32, 21.03], ["Cu", -0.094, 7.393, 21.022], ["Cu", -0.101, 4.875, 21.041], ["Cu", -0.077, 2.362, 21.034], ["Cu", 4.314, 7.424, 21.029], ["Cu", 5.749, 4.878, 23.083], ["Cu", 5.752, 2.345, 23.094], ["Cu", 1.371, 7.404, 23.078], ["Cu", 1.37, 4.879, 23.09], ["Cu", 1.376, 2.35, 23.088], ["Cu", -3.003, 7.412, 23.087], ["Cu", 3.566, 6.14, 23.08], ["Cu", 3.566, 3.612, 23.083], ["Cu", 3.561, 1.079, 23.093], ["Cu", -0.824, 6.141, 23.093], ["Cu", -0.826, 3.613, 23.091], ["Cu", 7.938, 1.085, 23.083], ["S", 2.851, 5.104, 18.919], ["S", 3.519, 6.275, 14.789], ["S", 4.245, 2.847, 16.793], ["Cu", 4.356, 7.525, 16.823], ["Cu", 6.579, 1.181, 16.846], ["Cu", 7.237, 2.359, 18.946], ["Cu", 2.178, 1.202, 16.851], ["Cu", 6.512, 3.713, 16.851], ["S", 0.511, 7.214, 16.864], ["S", -2.572, 6.08, 16.934], ["Cu", 2.124, 3.75, 16.903]]}, "run_times": ["r²SCAN relaxation of a bulk crystal, in our DFT code (1 atoms): 5 s on 8 vCPUs (AMD EPYC).", "r²SCAN relaxation of the bulk crystals on their common plane lattice, in our DFT code (1 atoms): 6 s on 8 vCPUs (AMD EPYC).", "search for the stack's forms with the learned potentials PET-MAD-XS and PET-MAD, 10 runs (128 to 130 atoms): 1,314 to 5,335 s each on 16 vCPUs (AMD EPYC, Intel Xeon).", "r²SCAN relaxation of the stack, in our DFT code, 13 runs (128 to 131 atoms): 18 to 31 s each on one H200.", "r²SCAN single point of a strained bulk crystal, in our DFT code (1 atoms): 15 s on 8 vCPUs (AMD EPYC).", "r²SCAN single point, in our DFT code, 5 runs (61 to 130 atoms): 25 to 51 s each on one H200.", "search for the weakest cut with the learned potentials PET-MAD-XS and PET-MAD, 2 runs (130 atoms): 369 to 600 s each on 16 vCPUs (AMD EPYC, Intel Xeon).", "r²SCAN relaxation of one of the parted halves, in our DFT code, 12 runs (61 to 69 atoms): 8 to 14 s each on one H200.", "PBEsol relaxation of a bulk crystal, in our DFT code (1 atoms): 5 s on 8 vCPUs (AMD EPYC).", "PBEsol single point, in our DFT code, 3 runs (61 to 130 atoms): 14 to 37 s each on one H200.", "RPBE relaxation of a bulk crystal, in our DFT code (1 atoms): 5 s on 8 vCPUs (AMD EPYC).", "RPBE single point, in our DFT code, 3 runs (61 to 130 atoms): 17 to 28 s each on one H200.", "r²SCAN transmission in our DFT code, 3 runs (250 atoms): 91 to 97 s each on one H200.", "PBEsol transmission in our DFT code (250 atoms): 85 s on one H200.", "LAK transmission in our DFT code (250 atoms): 126 s on one H200."]}